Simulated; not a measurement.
{"formula": "Sc5TiGa6", "space_group": "C2/m", "property": "plasma frequency and Fermi velocity", "method": {"name": "r²SCAN", "program": "The DFT code and BoltzTraP2 26.3.1", "known_error": "In our tests on 28 metals, its plasma frequencies missed the measured ones by 13% in the median and were mostly too high, most of all in the magnets Fe and FeSn, at 1.7 and 2.6 times the measured."}, "notes": ["The sums over the Fermi surface are at 300 K, without spin–orbit coupling. The plasma frequency is Drude's, unscreened. All electrons are taken to have one mean free path λ, which isn't calculated. Correlations that make electrons heavier are left out.", "These are the figures of the magnetic order that is given, and can change much with that order.", "The remaining notes are on the crystal's structure and ground state.", "r²SCAN can give a metal moments that are too large, or that the real one lacks, and can choose the wrong order."], "caution": "Some of these results are doubtful; see the notes after them.", "values": {"plasma_frequency_eV": 3.2, "rms_fermi_velocity_1e5_m_per_s": 3.87, "resistivity_times_mean_free_path_1e-16_ohm_m2": 22.2, "lowest_plasma_frequency_eV": 2.54, "highest_plasma_frequency_eV": 3.57, "resistivity_times_mean_free_path_along_best_axis_1e-16_ohm_m2": 17.8, "resistivity_times_mean_free_path_along_worst_axis_1e-16_ohm_m2": 30.9}, "structure": {"cell": {"a": 14.436, "b": 6.047, "c": 4.986, "beta": 93.65}, "sites": [["Sc", "2a", 0, 0, 0], ["Sc", "4i", 0.1683, 0, 0.6795], ["Sc", "4i", 0.3324, 0, 0.3133], ["Ti", "2b", 0, 0.5, 0], ["Ga", "4h", 0, 0.2604, 0.5], ["Ga", "8j", 0.1604, 0.2562, 0.1824]], "relaxed_in": "r²SCAN", "starting_structure": "a calculated one from the Alexandria database"}, "ground_state": {"method": "r²SCAN", "program": "dft", "energy_above_hull_meV_per_atom": 52, "magnetic_order": "antiferromagnetic"}, "notes_on_the_results": {"notes": ["The plasma frequency is 3.57 eV along b, 3.40 at 23° from [10−1] and 2.54 at 29° from [101], with a root mean square of 3.20. On their own k-mesh, these sums have 0.47 states per eV and atom at the Fermi level.", "The resistivity times λ is 17.8 × 10⁻¹⁶ Ω m² along b, 21.4 at 32° from c and 30.9 at 16° from [101], with a harmonic mean of 22.2.", "A check of the slopes at some points suggests that the interpolation makes the plasma frequency about 4% too low."]}, "run_times": {"this_property": ["r²SCAN single point with band energies, 28 runs (24 atoms, 192 k-points, spin-polarised): from 54 s (bands at 57 k-points) to 3.6 min (bands at 598 k-points) on 16 vCPUs (AMD EPYC), summing to 78 min.", "BoltzTraP2, band interpolation and Boltzmann transport, 5 runs (24 atoms): from 4 s (20 bands, 57 irreducible k-points) to 40 s (22 bands, 2,573 irreducible k-points) on 4 vCPUs (AMD EPYC), summing to 69 s.", "BoltzTraP2, band interpolation and Boltzmann transport (24 atoms, 22 bands, 7,774 irreducible k-points): 4.1 min on 32 vCPUs (AMD EPYC).", "Together these used 23 vCPU-hours."]}}